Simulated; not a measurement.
{"material": "amorphous Ti₀.₆Al₀.₄O₁.₈ on Ge", "family": "amorphous insulators on silicon, germanium and other cubic channels", "design": {"channel": "Ge", "host": "Ti", "guest": "Al", "share": 0.4, "nitrogen": 0}, "what": "one cell of amorphous Ti₀.₆Al₀.₄O₁.₈", "formula": "Al16Ti24O72", "method": "Quenched from the melt with the learned potential PET-MAD, which also gave the vibrations, and relaxed with its cell in r²SCAN (our DFT code). The gap with vibrations is from one snapshot, so its difference from the gap at rest is noisy. A gap is at Γ. It passes over one filled level for every 20 anions, and up to as many empty ones that are spread over fewer than ten atoms. The optical permittivity is from r²SCAN in VASP.", "check_against_measurements": {"summary": "This method failed its check, against internal photoemission from one group on 12 channels and photoemission from seven groups on silicon. Between channels, a change in the insulator's conduction edge over the channel's valence edge was 0.68 eV off (root mean square), where 0.5 was allowed and predicting no change gives 0.70. A change of insulator was 0.69 eV off for electrons, against 0.64, and 0.87 for holes, against 0.92. Without silica, both were about twice as far off as predicting no change. Against internal photoemission, the conduction edges of insulators other than silica lay 0.5 eV too low on silicon, on average, and 0.5 eV too high on germanium. Barriers for holes were 0.7 eV too high on average, and Al₂O₃'s and HfO₂'s on silicon 0.9 to 2.3 eV too high. Nine of the alloy channels weren't compared, SiGe among them. The channel's gap, which the barrier for electrons subtracts, is unchecked, as are the density, the permittivity and the bonds.", "properties": {}}, "caveats": ["By our own rule, a cell is partly crystallised if its cations' strongest Bragg peak is over half a perfect crystal's. Glassy ones have 0.15 to 0.4 of it, and some lie between.", "The hybrid's gaps of these glasses can miss those of real films by about 2 eV either way. Silica's is 9.9 eV against a measured 8.9 (Afanas'ev and Stesmans, 2000)."], "quench_ps": 14.1, "partly_crystallised": false, "density_g_cm3": 3.044, "optical_permittivity_zz": 3.652, "gap_ev": {"r2scan": 3.466, "hse06": 4.67, "dielectric_dependent_pbe0": 5.676, "dielectric_dependent_pbe0_with_vibrations": 5.454}, "cations": {"Al": {"anions_around": 4.25, "median_bond_angstrom": 1.788}, "Ti": {"anions_around": 5.083, "median_bond_angstrom": 1.902}}, "largest_force_left_ev_angstrom": 0.05, "structure_from_learned_potential": {"lattice_angstrom": [[11.465, 0.0, 0.0], [0.0, 11.465, 0.0], [0.0, 0.0, 11.465]], "sites_fractional": [["Ti", 0.3001, 0.3084, 0.1048], ["Al", 0.8979, 0.0642, 0.6219], ["O", 0.7316, 0.82, 0.4667], ["Ti", 0.8241, 0.4605, 0.5152], ["O", 0.4587, 0.455, 0.6304], ["O", 0.1207, 0.9336, 0.6123], ["Ti", 0.7999, 0.1085, 0.2429], ["Ti", 0.5186, 0.8366, 0.6561], ["Ti", 0.6065, 0.1689, 0.615], ["O", 0.2939, 0.6532, 0.9147], ["Ti", 0.215, 0.5161, 0.874], ["O", 0.9246, 0.7346, 0.7758], ["O", 0.0551, 0.8907, 0.0961], ["O", 0.5906, 0.1105, 0.4429], ["O", 0.5627, 0.9749, 0.5999], ["O", 0.9282, 0.2154, 0.2637], ["O", 0.6629, 0.2941, 0.0048], ["O", 0.3767, 0.8536, 0.5576], ["O", 0.9222, 0.5072, 0.3845], ["Ti", 0.3463, 0.3096, 0.6791], ["O", 0.7496, 0.0809, 0.5914], ["O", 0.0202, 0.4067, 0.1985], ["O", 0.5391, 0.6922, 0.5756], ["Ti", 0.0379, 0.85, 0.731], ["O", 0.4458, 0.297, 0.1529], ["Ti", 0.4103, 0.5885, 0.5396], ["O", 0.7991, 0.3358, 0.4207], ["O", 0.6811, 0.5965, 0.7318], ["O", 0.4492, 0.2151, 0.5716], ["O", 0.6792, 0.5279, 0.5249], ["O", 0.9102, 0.9531, 0.7321], ["Ti", 0.0907, 0.7815, 0.1989], ["Ti", 0.8687, 0.3811, 0.2852], ["Al", 0.6661, 0.2643, 0.8522], ["O", 0.5579, 0.1738, 0.7825], ["O", 0.3717, 0.6101, 0.1648], ["Ti", 0.7168, 0.6931, 0.5862], ["Ti", 0.739, 0.8531, 0.0681], ["O", 0.8632, 0.6339, 0.5707], ["Al", 0.8257, 0.8436, 0.3389], ["Al", 0.8056, 0.8286, 0.8157], ["Ti", 0.3101, 0.5652, 0.2979], ["O", 0.5284, 0.5907, 0.9734], ["O", 0.1964, 0.4398, 0.0152], ["O", 0.0078, 0.1009, 0.9525], ["O", 0.7586, 0.4213, 0.1913], ["Al", 0.3188, 0.8261, 0.8853], ["O", 0.3562, 0.9872, 0.914], ["O", 0.082, 0.7237, 0.6304], ["Ti", 0.3256, 0.835, 0.3835], ["Al", 0.9548, 0.9826, 0.0264], ["O", 0.1922, 0.8098, 0.4617], ["O", 0.5185, 0.1094, 0.0085], ["O", 0.322, 0.175, 0.7503], ["Al", 0.1275, 0.5018, 0.1437], ["Al", 0.2695, 0.0876, 0.2807], ["O", 0.8529, 0.9007, 0.946], ["Al", 0.6824, 0.9853, 0.4844], ["Ti", 0.663, 0.5966, 0.8981], ["O", 0.0602, 0.3097, 0.7984], ["Al", 0.5697, 0.2219, 0.1027], ["O", 0.9365, 0.9877, 0.4942], ["O", 0.8061, 0.2104, 0.8227], ["O", 0.0832, 0.4999, 0.5673], ["O", 0.7671, 0.9911, 0.3469], ["O", 0.9841, 0.828, 0.3318], ["O", 0.9824, 0.1925, 0.6149], ["O", 0.0773, 0.5512, 0.805], ["O", 0.9051, 0.3181, 0.0128], ["O", 0.1155, 0.3425, 0.3894], ["Ti", 0.9468, 0.2321, 0.8928], ["Al", 0.2645, 0.3295, 0.4332], ["O", 0.7866, 0.7865, 0.2003], ["O", 0.3934, 0.8113, 0.0235], ["O", 0.1381, 0.0407, 0.3501], ["O", 0.2974, 0.6444, 0.6233], ["O", 0.5977, 0.9088, 0.1015], ["Ti", 0.4487, 0.9654, 0.0628], ["O", 0.2421, 0.8167, 0.2479], ["Al", 0.0735, 0.4968, 0.4151], ["Al", 0.7768, 0.3933, 0.043], ["O", 0.6183, 0.4084, 0.8197], ["Al", 0.4392, 0.1206, 0.4463], ["O", 0.3912, 0.6803, 0.3948], ["Al", 0.0745, 0.2704, 0.254], ["O", 0.7759, 0.5227, 0.968], ["O", 0.3452, 0.464, 0.4308], ["O", 0.3314, 0.2062, 0.3718], ["O", 0.37, 0.9938, 0.3842], ["Ti", 0.9962, 0.5972, 0.6766], ["O", 0.1949, 0.2027, 0.1866], ["O", 0.3276, 0.2379, 0.9657], ["Ti", 0.0466, 0.3279, 0.6477], ["O", 0.8364, 0.0109, 0.1259], ["O", 0.696, 0.8143, 0.6992], ["O", 0.6683, 0.1755, 0.2095], ["O", 0.3583, 0.0284, 0.1673], ["Ti", 0.2435, 0.8032, 0.6258], ["O", 0.4264, 0.8146, 0.7759], ["O", 0.2209, 0.3104, 0.5838], ["Al", 0.4054, 0.6577, 0.0267], ["O", 0.2521, 0.4276, 0.2187], ["O", 0.1539, 0.593, 0.3279], ["Ti", 0.0698, 0.9347, 0.4428], ["O", 0.0875, 0.6471, 0.1176], ["O", 0.7081, 0.7538, 0.9293], ["O", 0.9031, 0.4253, 0.6509], ["Ti", 0.4065, 0.1338, 0.8781], ["O", 0.19, 0.8371, 0.7965], ["O", 0.6705, 0.3114, 0.6193], ["Ti", 0.6128, 0.4558, 0.6709], ["O", 0.3021, 0.4191, 0.7894]]}, "structure_after_r2scan": {"lattice_angstrom": [[11.295, -0.17, 0.126], [-0.17, 11.159, -0.23], [0.126, -0.23, 11.833]], "sites_fractional": [["Ti", 0.2996, 0.2998, 0.1074], ["Al", 0.9022, 0.0598, 0.6259], ["O", 0.7321, 0.8145, 0.4615], ["Ti", 0.8112, 0.4397, 0.5209], ["O", 0.4531, 0.4539, 0.6264], ["O", 0.1224, 0.9392, 0.6152], ["Ti", 0.7916, 0.1058, 0.2435], ["Ti", 0.5189, 0.8393, 0.6556], ["Ti", 0.6113, 0.1668, 0.6183], ["O", 0.2844, 0.6498, 0.9138], ["Ti", 0.2027, 0.5061, 0.8733], ["O", 0.9219, 0.7339, 0.7749], ["O", 0.06, 0.9006, 0.0997], ["O", 0.601, 0.1094, 0.4464], ["O", 0.5693, 0.9799, 0.6024], ["O", 0.9248, 0.2096, 0.2645], ["O", 0.6669, 0.3056, 0.0051], ["O", 0.3789, 0.8584, 0.5589], ["O", 0.9203, 0.4952, 0.3981], ["Ti", 0.3458, 0.3032, 0.6805], ["O", 0.7572, 0.0859, 0.5901], ["O", 0.0188, 0.4011, 0.2078], ["O", 0.5401, 0.6933, 0.5722], ["Ti", 0.0383, 0.8524, 0.7302], ["O", 0.4464, 0.2982, 0.1518], ["Ti", 0.4105, 0.5848, 0.5327], ["O", 0.7831, 0.323, 0.4119], ["O", 0.6749, 0.6014, 0.731], ["O", 0.4544, 0.2114, 0.5736], ["O", 0.6734, 0.5223, 0.5273], ["O", 0.9087, 0.9576, 0.738], ["Ti", 0.0904, 0.7907, 0.1991], ["Ti", 0.8633, 0.3804, 0.287], ["Al", 0.6684, 0.2713, 0.8558], ["O", 0.5619, 0.1763, 0.7797], ["O", 0.3585, 0.6186, 0.1622], ["Ti", 0.7182, 0.695, 0.5834], ["Ti", 0.7403, 0.8515, 0.0655], ["O", 0.8612, 0.628, 0.5734], ["Al", 0.8236, 0.8365, 0.3316], ["Al", 0.804, 0.8334, 0.8157], ["Ti", 0.3101, 0.5624, 0.2945], ["O", 0.5194, 0.5897, 0.974], ["O", 0.1831, 0.4356, 0.0109], ["O", 0.0085, 0.1127, 0.9609], ["O", 0.7655, 0.4352, 0.1918], ["Al", 0.3169, 0.822, 0.8815], ["O", 0.3501, 0.9873, 0.9157], ["O", 0.0768, 0.725, 0.6271], ["Ti", 0.3288, 0.8324, 0.384], ["Al", 0.9601, 0.9875, 0.0292], ["O", 0.1919, 0.8064, 0.4638], ["O", 0.5229, 0.1127, 0.9989], ["O", 0.323, 0.1662, 0.7501], ["Al", 0.1211, 0.497, 0.1393], ["Al", 0.2746, 0.0826, 0.2844], ["O", 0.8609, 0.8978, 0.9477], ["Al", 0.6912, 0.9834, 0.4838], ["Ti", 0.6543, 0.5959, 0.8956], ["O", 0.0666, 0.3127, 0.797], ["Al", 0.5734, 0.226, 0.0984], ["O", 0.9328, 0.9698, 0.5035], ["O", 0.8105, 0.2181, 0.827], ["O", 0.0876, 0.4949, 0.569], ["O", 0.7703, 0.9872, 0.3458], ["O", 0.9837, 0.8245, 0.3283], ["O", 0.9888, 0.1911, 0.6102], ["O", 0.0727, 0.551, 0.7991], ["O", 0.9151, 0.3456, 0.007], ["O", 0.1197, 0.3378, 0.3906], ["Ti", 0.9521, 0.2424, 0.896], ["Al", 0.2656, 0.3243, 0.4393], ["O", 0.7823, 0.7834, 0.1935], ["O", 0.3889, 0.8126, 0.0171], ["O", 0.1412, 0.0401, 0.3616], ["O", 0.2949, 0.6424, 0.6137], ["O", 0.599, 0.9134, 0.0976], ["Ti", 0.4506, 0.9682, 0.0579], ["O", 0.2417, 0.8237, 0.2549], ["Al", 0.0744, 0.4933, 0.4225], ["Al", 0.7822, 0.4118, 0.0456], ["O", 0.6128, 0.413, 0.8209], ["Al", 0.4488, 0.124, 0.4433], ["O", 0.3974, 0.68, 0.3913], ["Al", 0.0755, 0.2656, 0.2595], ["O", 0.7707, 0.539, 0.9705], ["O", 0.3475, 0.4608, 0.4232], ["O", 0.3408, 0.2061, 0.373], ["O", 0.3794, 0.9922, 0.3809], ["Ti", 0.9887, 0.5935, 0.6777], ["O", 0.1954, 0.1915, 0.1931], ["O", 0.3273, 0.2408, 0.9641], ["Ti", 0.0504, 0.3316, 0.6496], ["O", 0.8361, 0.0096, 0.1259], ["O", 0.7003, 0.8199, 0.6946], ["O", 0.6638, 0.1775, 0.204], ["O", 0.367, 0.0334, 0.1682], ["Ti", 0.2419, 0.8052, 0.6225], ["O", 0.4303, 0.8134, 0.7762], ["O", 0.2235, 0.3043, 0.584], ["Al", 0.3931, 0.6563, 0.0256], ["O", 0.2465, 0.4253, 0.2077], ["O", 0.1583, 0.5899, 0.3373], ["Ti", 0.0717, 0.929, 0.4485], ["O", 0.0812, 0.6458, 0.1293], ["O", 0.6982, 0.762, 0.9195], ["O", 0.903, 0.4229, 0.6516], ["Ti", 0.4052, 0.1338, 0.8765], ["O", 0.1918, 0.836, 0.7904], ["O", 0.682, 0.3188, 0.6208], ["Ti", 0.6066, 0.4587, 0.6749], ["O", 0.3025, 0.4157, 0.7906]]}, "run_times": ["r²SCAN and HSE06 on the channel's crystal in our DFT code (8 atoms): 44 s on 16 vCPUs (Intel Xeon).", "melt, quench and vibrations of the glass with PET-MAD, 6 runs (112 atoms): 2,667 to 2,996 s each on 4 vCPUs (AMD EPYC).", "r²SCAN relaxation of the glass in our DFT code, 6 runs (112 atoms): 187 to 575 s each on 16 vCPUs (AMD EPYC, Intel Xeon).", "levels of the glass in our DFT code, once with HSE06 and twice with dielectric-dependent PBE0, 6 runs (112 atoms): 313 to 1,207 s each on 16 vCPUs (AMD EPYC, Intel Xeon).", "melt and quench of the insulator on the channel with PET-MAD, 10 runs (244 atoms): 1,110 to 1,631 s each on 16 vCPUs (AMD EPYC, Intel Xeon).", "r²SCAN relaxation of the stack in our DFT code, 10 runs (244 atoms): 225 to 374 s each on 16 vCPUs (AMD EPYC, Intel Xeon)."]}